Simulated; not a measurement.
{"formula": "Mg3Sn(CO3)4", "space_group": "R32", "property": "relaxed structure and formation energy", "method": {"name": "r²SCAN", "program": "dft", "known_error": "On oxides and halides in our tests, it missed measured formation enthalpies by 0.07 eV per atom and volumes by 1% on average. Its competing phases and elements may have used any of our builds. Put on one zero, their energies agreed within 0.13 meV per atom in nine of ten, but about one magnetic run in fifty ended in another state."}, "notes": ["A learned potential took the relaxation's first steps, and DFT finished it. No distortion of lower symmetry was looked for, except any that an order of spins or orbitals brings, so the crystal may be unstable against one.", "The values with spin–orbit coupling rest on a further run, with no atom moved. All the others leave it out.", "The hull is built from a list of measured and predicted phases of these elements, in the same method. Most of those were relaxed by a learned potential and then loosely by DFT, which in a few left the potential's cell as it was.", "A label such as C1 counts that element's sites, in the structure's order.", "Our list of phases has no other structure of this formula, so none was compared.", "The gap in r²SCAN is typically 20 to 30% too narrow, by our tests.", "With spin–orbit coupling a gap in r²SCAN is usually too narrow, so it needn't be nearer the real one than the gap without."], "structure": {"cell": {"a": 9.58, "c": 7.885}, "sites": [["Mg", "9d", 0.5465, 0, 0], ["Sn", "3a", 0, 0, 0], ["C", "3b", 0, 0, 0.5], ["C", "9e", 0.4536, 0, 0.5], ["O", "9e", 0.5884, 0, 0.5], ["O", "9e", 0.8655, 0, 0.5], ["O", "18f", 0.0113, 0.2122, 0.1902]], "relaxed_in": "r²SCAN", "before_relaxation": {"source": "a calculated one from the Alexandria database", "space_group": "R32", "cell": {"a": 9.681, "c": 8.023}, "sites": [["Mg", "9d", 0.5452, 0, 0], ["Sn", "3a", 0, 0, 0], ["C", "3b", 0, 0, 0.5], ["C", "9e", 0.4549, 0, 0.5], ["O", "9e", 0.5897, 0, 0.5], ["O", "9e", 0.8656, 0, 0.5], ["O", "18f", 0.01, 0.2109, 0.1901]]}}, "values": {"formation_energy_eV_per_atom": -1.982, "energy_above_hull_meV_per_atom": 59, "cohesive_energy_eV_per_atom": 5.63, "band_gap_eV": 4.36, "gap_is_direct": true, "least_direct_gap_eV": 4.36, "density_g_per_cm3": 3.43, "volume_Å3_per_atom": 10.44, "magnetic_order": "none", "formation_energy_with_spin_orbit_eV_per_atom": -1.98, "band_gap_with_spin_orbit_eV": 4.18, "least_direct_gap_with_spin_orbit_eV": 4.18, "dimensions_of_bonding": 3, "is_polar": false, "nearest_neighbours_Å": {"C–O": 1.28, "Mg–O": 2.03, "Sn–O": 2.48}, "neighbours": {"Mg": "6 O (2 at 2.03 and 4 at 2.12 Å) [MgO₆ octahedron, angles 78 to 96°]", "Sn": "6 O at 2.48 Å [SnO₆ trigonal prism]", "C1 and C2": "3 O at 1.28 to 1.29 Å", "O1 and O2": "1 C at 1.29 Å and 2 Mg at 2.12 Å", "O3": "1 C at 1.28 Å, 1 Mg at 2.03 Å and 1 Sn at 2.48 Å"}, "shortest_distances_of_other_pairs_Å": {"Mg–Mg": 3.3, "Mg–Sn": 3.84}, "lowest_mixture_of_other_formulas": [{"formula": "MgCO3", "space_group": "R-3c", "share_of_atoms": 0.75, "formation_energy_eV_per_atom": -2.211, "structure_is_from": "the Materials Project"}, {"formula": "SnO2", "space_group": "P4_2/mnm", "share_of_atoms": 0.15, "formation_energy_eV_per_atom": -1.869, "structure_is_from": "the Materials Project"}, {"formula": "CO2", "space_group": "Pa-3", "share_of_atoms": 0.075, "formation_energy_eV_per_atom": -1.365, "structure_is_from": "the Materials Project"}, {"formula": "C", "share_of_atoms": 0.025}], "energy_above_that_mixture_meV_per_atom": 59}, "notes_on_the_results": {"notes": ["Through its 6 O, Mg shares edges with 2 Mg, and corners with 2 Sn and 6 C. Through its 6 O, Sn shares corners with 6 Mg and 6 C. Through its 3 O, C1 shares corners with 6 Mg. Through its 3 O, C2 shares corners with 4 Mg and 2 Sn.", "The formation energy is relative to hcp Mg, grey Sn, graphite and O₂ molecules.", "No moments survive from a start with parallel spins.", "The band gap is direct, at a point near k = (0, 1, 0.08). Here k is in the reciprocal axes of the conventional cell."]}, "run_times": {"relaxation_and_ground_state": ["The learned potential PET-MAD, first guess at the structure, which DFT may not use (20 atoms): 15 s on 4 vCPUs (AMD EPYC).", "r²SCAN single point, 3 runs (20 atoms): from 9 s (28 k-points) to 26 s (176 k-points) on 4 vCPUs (AMD EPYC), summing to 58 s.", "r²SCAN relaxation (20 atoms, 54 k-points, 5 steps): 19 s on 4 vCPUs (AMD EPYC).", "r²SCAN single point with band energies (20 atoms, 54 k-points, bands at 57 k-points): 8 s on 16 vCPUs (AMD EPYC).", "r²SCAN single point with band energies (20 atoms, 54 k-points, bands at 9 k-points): 18 s on 4 vCPUs (AMD EPYC).", "r²SCAN+SOC single point with band energies, 2 runs (20 atoms, 28 k-points): 13 s (bands at 11 k-points) and 18 s (with a search for the band edges over many further k-points) on 16 vCPUs (AMD EPYC).", "Together these used 18 vCPU-minutes."]}}